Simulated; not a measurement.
{"material": "amorphous Ti₀.₇Al₀.₃O₁.₈₅ on 4H-SiC", "family": "amorphous insulators on GaN and silicon carbide", "design": {"channel": "4H-SiC", "host": "Ti", "guest": "Al", "share": 0.3, "nitrogen": 0}, "what": "one cell of amorphous Ti₀.₇Al₀.₃O₁.₈₅", "formula": "Al12Ti28O74", "method": "Quenched from the melt with the learned potential PET-MAD, which also gave the vibrations, and relaxed with its cell in r²SCAN (our DFT code). The gap with vibrations is from one snapshot, so its difference from the gap at rest is noisy. A gap is at Γ. It passes over one filled level for every 20 anions, and up to as many empty ones that are spread over fewer than ten atoms. The number of empty levels that are passed over is 0 in r²SCAN, 0 in HSE06, and in dielectric-dependent PBE0 0 at rest and 2 in the snapshot. So those four gaps may not all end on the same level. With no empty level passed over in each, and the same filled ones, the gaps would be 3.46, 4.68, 5.41 and 4.87 eV. Our DFT code is version 0.2.0, and VASP is version 6.6.1, in our patched build r10. PET-MAD gives forces in two ways, as the gradient of its energy and by a quicker direct prediction, which needn't agree with it. This cell was quenched with the gradient, and the glasses in the method's own check against measurements with the direct forces. The optical permittivity is from r²SCAN in VASP.", "check_against_measurements": {"summary": "Barriers for holes were compared with 18 photoemission values from three groups, mostly of simple oxides on GaN. A change of insulator within one group's values was 0.63 eV off, against 1.03 eV for predicting no change, but among the metal oxides alone it was hardly better than predicting no change. Barriers for electrons failed the same check (1.6 eV off, no better than no change), and oxynitrides, the interface's own dipole and the other properties are unchecked.", "properties": {"barrier for holes": {"bar": "missed, with an error in a change of 0.63 eV, where 0.5 was allowed and predicting no change gives 1.03", "least_change_taken_as_resolved": "0.65 eV"}}, "failed": {"barrier for electrons": "an error in a change of 1.63 eV, against a bar of 0.50 and 1.60 for predicting no change"}}, "known_limit": "Against 12 measured cases on GaN and SiC, ten of this method's conduction edges were within about 0.8 eV, as often high as low. MgO's was about 3 eV too low, and that of an oxide of Al and Ti 1.5 eV too high. So a change in the barrier for electrons between insulators was no better than predicting none.", "caveats": ["By our own rule, a cell is partly crystallised if its cations' strongest Bragg peak is over half a perfect crystal's. Glassy ones have 0.15 to 0.4 of it, and some lie between.", "The hybrid's gaps of these glasses can miss those of real films by about 2 eV either way. Silica's is 9.9 eV against a measured 8.9 (Afanas'ev and Stesmans, 2000), and MgO's barriers on GaN are 2.3 eV for holes and 0.1 for electrons, against a measured 1.2 and 2.8 (Supardan and colleagues, 2019)."], "quench_ps": 13.8, "partly_crystallised": false, "density_g_cm3": 3.286, "optical_permittivity_zz": 4.064, "gap_ev": {"r2scan": 3.462, "hse06": 4.68, "dielectric_dependent_pbe0": 5.41, "dielectric_dependent_pbe0_with_vibrations": 5.189}, "cations": {"Al": {"anions_around": 4.5, "median_bond_angstrom": 1.808}, "Ti": {"anions_around": 5.393, "median_bond_angstrom": 1.935}}, "largest_force_left_ev_angstrom": 0.022, "structure_from_learned_potential": {"lattice_angstrom": [[11.31, 0.0, 0.0], [0.0, 11.31, 0.0], [0.0, 0.0, 11.31]], "sites_fractional": [["O", 0.5025, 0.0354, 0.4198], ["Al", 0.6608, 0.0704, 0.1617], ["O", 0.5993, 0.6069, 0.1365], ["O", 0.8481, 0.1315, 0.6267], ["Ti", 0.9626, 0.7027, 0.2432], ["O", 0.6889, 0.4617, 0.5723], ["Ti", 0.4381, 0.8112, 0.8726], ["O", 0.2701, 0.4348, 0.3701], ["Ti", 0.6979, 0.6213, 0.5161], ["O", 0.7937, 0.4999, 0.015], ["O", 0.153, 0.7576, 0.5191], ["Ti", 0.3142, 0.2983, 0.4698], ["O", 0.2221, 0.2823, 0.1623], ["Ti", 0.049, 0.2186, 0.8609], ["O", 0.4746, 0.7158, 0.0], ["O", 0.691, 0.0782, 0.8328], ["Ti", 0.1495, 0.6494, 0.6363], ["Ti", 0.3157, 0.4194, 0.2078], ["O", 0.2591, 0.0389, 0.1426], ["Ti", 0.1112, 0.8907, 0.4305], ["O", 0.4654, 0.1994, 0.8479], ["O", 0.9844, 0.9668, 0.5132], ["O", 0.476, 0.6675, 0.7769], ["O", 0.6656, 0.9441, 0.2456], ["O", 0.9338, 0.3061, 0.1297], ["Ti", 0.8017, 0.3444, 0.0337], ["O", 0.7194, 0.3882, 0.1942], ["O", 0.3902, 0.9591, 0.9217], ["Ti", 0.404, 0.5095, 0.7777], ["O", 0.7962, 0.1236, 0.1195], ["O", 0.9938, 0.5944, 0.9516], ["Ti", 0.385, 0.0058, 0.5422], ["O", 0.8344, 0.6967, 0.1358], ["O", 0.9412, 0.8066, 0.3662], ["O", 0.8509, 0.6756, 0.5396], ["O", 0.0546, 0.1455, 0.2432], ["O", 0.8957, 0.7882, 0.904], ["Al", 0.0941, 0.3952, 0.6307], ["Ti", 0.3376, 0.2067, 0.7298], ["O", 0.6845, 0.7159, 0.6807], ["O", 0.9939, 0.3327, 0.5253], ["Ti", 0.5949, 0.3429, 0.584], ["Ti", 0.2038, 0.6558, 0.1289], ["O", 0.0859, 0.3494, 0.966], ["Al", 0.1227, 0.5091, 0.3749], ["Al", 0.9051, 0.1709, 0.2101], ["Ti", 0.0569, 0.7603, 0.9152], ["O", 0.4649, 0.3733, 0.7067], ["O", 0.1014, 0.5059, 0.7472], ["O", 0.0353, 0.289, 0.7327], ["O", 0.1529, 0.9049, 0.9569], ["Al", 0.5212, 0.1929, 0.3864], ["O", 0.112, 0.9664, 0.7158], ["O", 0.121, 0.635, 0.2826], ["Ti", 0.459, 0.707, 0.1758], ["Al", 0.1879, 0.8995, 0.1239], ["O", 0.4535, 0.3789, 0.1552], ["O", 0.8701, 0.1838, 0.3654], ["O", 0.9458, 0.0875, 0.8218], ["Al", 0.5901, 0.3145, 0.1517], ["Al", 0.5887, 0.6029, 0.9777], ["O", 0.6837, 0.5683, 0.3599], ["Ti", 0.8408, 0.8332, 0.4984], ["Ti", 0.2244, 0.1423, 0.2511], ["O", 0.6509, 0.211, 0.4922], ["O", 0.3664, 0.2025, 0.3314], ["O", 0.3536, 0.0411, 0.7105], ["O", 0.8495, 0.8798, 0.6813], ["O", 0.2021, 0.6514, 0.9592], ["O", 0.2935, 0.4557, 0.8675], ["O", 0.3524, 0.5864, 0.2022], ["O", 0.3108, 0.823, 0.7656], ["Ti", 0.4337, 0.7137, 0.6221], ["Al", 0.0833, 0.357, 0.1331], ["O", 0.5912, 0.1881, 0.243], ["O", 0.1051, 0.5251, 0.5285], ["O", 0.0722, 0.7661, 0.1103], ["O", 0.6906, 0.7784, 0.444], ["O", 0.4599, 0.8639, 0.5643], ["Ti", 0.1292, 0.5042, 0.9073], ["O", 0.176, 0.2071, 0.4249], ["Al", 0.7818, 0.126, 0.4835], ["Al", 0.5657, 0.3271, 0.8564], ["O", 0.9028, 0.5633, 0.289], ["Ti", 0.5369, 0.0461, 0.8944], ["O", 0.6719, 0.2928, 0.7409], ["Ti", 0.6015, 0.9025, 0.3788], ["O", 0.2423, 0.3258, 0.6227], ["O", 0.8636, 0.278, 0.8976], ["O", 0.5828, 0.882, 0.8315], ["O", 0.2099, 0.1589, 0.8297], ["Ti", 0.9567, 0.9994, 0.6765], ["O", 0.5219, 0.6267, 0.5367], ["O", 0.4969, 0.7911, 0.2996], ["Ti", 0.7336, 0.7996, 0.7928], ["O", 0.4833, 0.344, 0.4542], ["O", 0.3037, 0.7886, 0.1368], ["O", 0.3971, 0.1795, 0.5688], ["O", 0.1355, 0.9097, 0.2784], ["Ti", 0.7939, 0.1811, 0.7801], ["O", 0.179, 0.4856, 0.1129], ["O", 0.3071, 0.6011, 0.6523], ["Al", 0.8465, 0.6513, 0.9841], ["O", 0.2471, 0.9772, 0.4772], ["O", 0.5347, 0.4798, 0.8954], ["Ti", 0.0242, 0.2585, 0.3966], ["O", 0.0565, 0.3875, 0.2982], ["O", 0.7065, 0.6804, 0.9125], ["O", 0.0841, 0.7334, 0.7612], ["Ti", 0.2351, 0.9627, 0.8155], ["O", 0.7426, 0.9783, 0.4656], ["O", 0.5686, 0.0489, 0.0412], ["Ti", 0.7481, 0.551, 0.2208], ["O", 0.6375, 0.2959, 0.0004]]}, "structure_after_r2scan": {"lattice_angstrom": [[11.188, 0.043, -0.06], [0.043, 11.655, -0.163], [-0.06, -0.163, 11.04]], "sites_fractional": [["O", 0.5074, 0.0362, 0.4328], ["Al", 0.6565, 0.0621, 0.1563], ["O", 0.5998, 0.6022, 0.1405], ["O", 0.852, 0.1265, 0.6231], ["Ti", 0.9653, 0.7133, 0.2397], ["O", 0.6906, 0.4687, 0.571], ["Ti", 0.4489, 0.8108, 0.8788], ["O", 0.2854, 0.4188, 0.3668], ["Ti", 0.7005, 0.6264, 0.5245], ["O", 0.8047, 0.503, 0.0219], ["O", 0.162, 0.7556, 0.5178], ["Ti", 0.315, 0.297, 0.4664], ["O", 0.2255, 0.2812, 0.1515], ["Ti", 0.043, 0.2289, 0.8514], ["O", 0.4781, 0.7178, 0.0071], ["O", 0.6736, 0.0833, 0.8102], ["Ti", 0.1437, 0.645, 0.629], ["Ti", 0.3158, 0.4195, 0.2065], ["O", 0.2655, 0.0301, 0.1431], ["Ti", 0.1204, 0.8914, 0.4416], ["O", 0.4624, 0.2151, 0.8519], ["O", 0.9855, 0.9605, 0.5194], ["O", 0.4743, 0.6697, 0.7766], ["O", 0.6326, 0.9382, 0.2345], ["O", 0.9339, 0.287, 0.1209], ["Ti", 0.8056, 0.3519, 0.0317], ["O", 0.7257, 0.3902, 0.1996], ["O", 0.3912, 0.9509, 0.9338], ["Ti", 0.4043, 0.5133, 0.7715], ["O", 0.8014, 0.0843, 0.1177], ["O", 0.9958, 0.6002, 0.9499], ["Ti", 0.3915, 0.008, 0.5588], ["O", 0.8317, 0.6937, 0.1424], ["O", 0.9406, 0.8113, 0.3639], ["O", 0.8575, 0.6811, 0.5374], ["O", 0.0613, 0.139, 0.2297], ["O", 0.8944, 0.7858, 0.9083], ["Al", 0.0875, 0.3992, 0.6225], ["Ti", 0.3342, 0.2198, 0.733], ["O", 0.6939, 0.7105, 0.6887], ["O", 0.9855, 0.3406, 0.5097], ["Ti", 0.6042, 0.3458, 0.5825], ["Ti", 0.2044, 0.6489, 0.1349], ["O", 0.076, 0.359, 0.9576], ["Al", 0.0465, 0.5196, 0.3642], ["Al", 0.9094, 0.1523, 0.1966], ["Ti", 0.0609, 0.7578, 0.9157], ["O", 0.4668, 0.3797, 0.7011], ["O", 0.0973, 0.5086, 0.7423], ["O", 0.0229, 0.2952, 0.7205], ["O", 0.1583, 0.8952, 0.9609], ["Al", 0.5268, 0.1862, 0.388], ["O", 0.114, 0.9696, 0.7262], ["O", 0.1152, 0.632, 0.282], ["Ti", 0.4573, 0.7039, 0.186], ["Al", 0.1941, 0.894, 0.1302], ["O", 0.4585, 0.3749, 0.1639], ["O", 0.8768, 0.173, 0.3571], ["O", 0.9419, 0.0961, 0.8253], ["Al", 0.5963, 0.3119, 0.1579], ["Al", 0.5874, 0.605, 0.9794], ["O", 0.6831, 0.5744, 0.3629], ["Ti", 0.84, 0.8348, 0.5012], ["Ti", 0.2312, 0.1451, 0.2411], ["O", 0.6604, 0.2103, 0.4919], ["O", 0.3714, 0.1891, 0.3321], ["O", 0.3698, 0.0454, 0.7339], ["O", 0.8451, 0.8837, 0.6861], ["O", 0.204, 0.6513, 0.9603], ["O", 0.2943, 0.4578, 0.8625], ["O", 0.3522, 0.5829, 0.2022], ["O", 0.3157, 0.8235, 0.7635], ["Ti", 0.424, 0.7176, 0.6197], ["Al", 0.084, 0.3526, 0.1243], ["O", 0.602, 0.1855, 0.2433], ["O", 0.0896, 0.5274, 0.5184], ["O", 0.0728, 0.7679, 0.1145], ["O", 0.6877, 0.7823, 0.455], ["O", 0.4622, 0.8652, 0.5713], ["Ti", 0.1314, 0.5064, 0.9063], ["O", 0.175, 0.2062, 0.4179], ["Al", 0.7872, 0.1206, 0.4755], ["Al", 0.5655, 0.3346, 0.8579], ["O", 0.9087, 0.5677, 0.2999], ["Ti", 0.5226, 0.0545, 0.8802], ["O", 0.6719, 0.2983, 0.7397], ["Ti", 0.5965, 0.9026, 0.3828], ["O", 0.238, 0.3334, 0.6183], ["O", 0.8559, 0.2824, 0.8903], ["O", 0.5891, 0.8819, 0.8382], ["O", 0.204, 0.1787, 0.8236], ["Ti", 0.9578, 0.9981, 0.6839], ["O", 0.522, 0.6342, 0.5393], ["O", 0.4913, 0.7811, 0.3184], ["Ti", 0.7397, 0.7989, 0.8027], ["O", 0.4875, 0.3316, 0.4567], ["O", 0.3046, 0.7815, 0.1474], ["O", 0.3889, 0.1779, 0.5777], ["O", 0.1434, 0.9066, 0.287], ["Ti", 0.7872, 0.1797, 0.7735], ["O", 0.1756, 0.4846, 0.1061], ["O", 0.3029, 0.5998, 0.6498], ["Al", 0.8483, 0.6506, 0.9854], ["O", 0.249, 0.979, 0.4984], ["O", 0.5355, 0.4841, 0.8952], ["Ti", 0.0248, 0.2574, 0.3848], ["O", 0.0568, 0.3851, 0.287], ["O", 0.7065, 0.6783, 0.9183], ["O", 0.0834, 0.734, 0.7569], ["Ti", 0.2451, 0.9531, 0.8218], ["O", 0.7461, 0.9772, 0.452], ["O", 0.564, 0.0707, 0.0283], ["Ti", 0.7472, 0.5509, 0.223], ["O", 0.6425, 0.3031, 0.0015]]}, "run_times": ["r²SCAN and HSE06 on the channel's crystal in our DFT code (8 atoms): 8 s on 16 vCPUs (Intel Xeon).", "melt and quench of the insulator on the channel with PET-MAD, 10 runs (277 atoms): 610 to 2,053 s each on 16 vCPUs (AMD EPYC, Intel Xeon).", "r²SCAN relaxation of the stack in our DFT code, 10 runs (373 atoms): 211 to 459 s each on 16 vCPUs (AMD EPYC, Intel Xeon).", "melt, quench and vibrations of the glass with PET-MAD, on its energy's gradient, 6 runs (114 atoms): 4,438 to 4,756 s each on 4 vCPUs (AMD EPYC).", "r²SCAN relaxation of the glass in our DFT code, 6 runs (114 atoms): 216 to 550 s each on 16 vCPUs (AMD EPYC, Intel Xeon).", "levels of the glass in our DFT code, once with HSE06 and twice with dielectric-dependent PBE0, 6 runs (114 atoms): 362 to 529 s each on 16 vCPUs (AMD EPYC, Intel Xeon)."]}